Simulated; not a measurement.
{"formula": "Sr2ScP2", "space_group": "Ibam", "property": "magnetic ground state among collinear orders", "method": {"name": "r²SCAN+rVV10", "program": "dft", "known_error": "On metals with no moment on V to Ni or in an f shell in our tests, it told rightly whether a magnet has a net moment or is an antiferromagnet in 4 of 7, gave moments to 7 of 18 that have no magnetic order, and made weak magnets' moments several times too large. Its competing phases and elements may have used any of our builds. Put on one zero, their energies agreed within 0.13 meV per atom in nine of ten, but about one magnetic run in fifty ended in another state."}, "notes": ["The moments are spins alone, and a site's is that within a sphere whose radius is about 0.4 of its atom's shortest bond.", "r²SCAN+rVV10 can give a metal moments that are too large, or that the real one lacks, and can choose the wrong order."], "caution": "Some of these results are doubtful; see the notes after them.", "values": {"magnetic_order": "antiferromagnetic", "kind_of_order_is_decided_in_this_method": true, "net_moment_μB_per_formula_unit": 0.0, "site_moments_μB": {"Sc": [0.39, -0.39]}, "list_of_orders": [{"order": "the ground state's order (spins opposed in none of the Sc–Sc pairs at 3.14 Å, all at 7.06 Å and none at 7.15 Å)", "energy_meV_per_magnetic_atom": -6.1}, {"order": "parallel spins", "energy_meV_per_magnetic_atom": 0}, {"order": "spins opposed in none of the Sc–Sc pairs at 3.14 Å, half at 7.06 Å and all at 7.15 Å", "energy_meV_per_magnetic_atom": 3.6}, {"order": "spins opposed in half of the Sc–Sc pairs at 3.14 Å, half at 7.06 Å and none at 7.15 Å (0.2 μB on Sc)", "energy_meV_per_magnetic_atom": 32}]}, "structure": {"cell": {"a": 7.147, "b": 12.171, "c": 6.272}, "sites": [["Sr", "8j", 0.1544, 0.3518, 0], ["Sc", "4a", 0, 0, 0.25], ["P", "8j", 0.2289, 0.1076, 0]], "relaxed_in": "r²SCAN+rVV10", "starting_structure": "a calculated one from the Alexandria database"}, "ground_state": {"method": "r²SCAN+rVV10", "program": "dft", "energy_above_hull_meV_per_atom": 93}, "notes_on_the_results": {"notes": ["By their coarse meshes of k-points, the list's energies can be several meV off.", "Spins are parallel out to 6.27 Å, and opposed in all of the Sc–Sc pairs at 7.06 Å and in none at 7.15 Å. The spins form alternating (010) layers, 6.1 Å apart.", "This is the lowest state found from ten collinear starts. The list's distances and energies, per Sc, are from rougher runs with fewer k-points, on the structure relaxed from parallel spins. With the full k-points, and relaxed only where that promised a gain, this state lies 6.2 meV per Sc below parallel spins. Relaxing this order promised next to no gain, so its structure is the one to which the parallel start relaxed. The list leaves out further states, from +33 up."]}}